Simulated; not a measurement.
{"material": "amorphous SiO₂/largely crystalline HfO₂ with an oxide layer of 75% Gd and 25% V", "family": "dipole layers between amorphous silica and largely crystalline hafnia", "design": {"dopant": "V", "codopant": "Gd", "share": 75}, "added_cations_1e14_per_cm2": {"Gd": 5.44, "V": 1.81}, "method": "Learned potentials made this structure. NEP89 quenched the two films, and PET-MAD relaxed them, and then, with every mass set to 25 u, melted the middle of the stack at 5000 K, held it at 3200 K for 4.5 ps, cooled it to 1400 K in 9 ps and then to 100 K, and relaxed it. r²SCAN in VASP at 420 eV (PAW, Γ point, dipole correction) then relaxed it for up to 12 steps, towards 0.12 eV/Å. Atoms tagged 0 stayed where the potentials put them, and those tagged 2 moved as one body. A threshold shift is the vacuum step of a blank, which is the same stack with a layer of HfO₂, less this stack's. The learned potential is poor for open 4f shells, so it melted Y in place of Gd, and only the DFT relaxation tells the two apart. There Gd is trivalent, with its 4f electrons held in the core, so their levels are left out of the gap. Our DFT code has no PAW file of Eu, Gd or Yb with 4f in the core, so VASP calculated these cells. The undoped ones are our DFT code's.", "check_against_measurements": "This method missed its check: for six elements, differences between mean shifts were 0.32 V off, where 0.25 was allowed and predicting no change gives 0.44. That supports a large change's direction, and not its size. The other quantities are unchecked. Measured with Gd alone, in other stacks: about −0.35 V from a cap of unknown dose, though +0.11 V without the gate's silicon overlayer (Caraveo-Frescas et al., Applied Physics Letters, 2012). No measured shift was compared for V.", "limits": "There is no silicon channel, gate metal or fixed charge, and the layer was put at the interface by hand. The potentials have no explicit long-range electrostatics. PET-MAD's energies favour large dipoles more than r²SCAN's do, so it probably exaggerates differences between layers. The slab's free faces can set its gap. The melt's height is fixed by an assumed volume for each oxide, which the added thickness mostly repeats.", "note": "This is one small glass. Its step scatters from glass to glass by 0.6 to 1.2 V, depending on the layer, so only the mean of many is a prediction. A state's shares are of its weight inside VASP's PAW spheres, and another division would give other shares.", "zero_of_the_shifts": "The blank only adds HfO₂ to HfO₂, which should shift nothing, yet its vacuum step lies 0.26 ± 0.05 V from that of the stack with no layer, for an unknown cause. So the zero of these shifts is unsure by about that much, and those from the blank were mostly more negative than the measured ones.", "threshold_shift_of_all_cells_V": {"mean": -0.349, "standard_error": 0.066, "cells": 128, "mean_from_the_stack_with_no_layer": -0.084}, "r2SCAN": {"vacuum_step_hafnia_less_silica_eV": -0.691, "slab_gap_eV": 1.988, "highest_filled_state_shares": {"O": 0.94, "Si": 0.0, "Hf": 0.06, "Gd": 0.0, "V": 0.0}, "lowest_empty_state_shares": {"O": 0.17, "Si": 0.0, "Hf": 0.02, "Gd": 0.02, "V": 0.78}, "threshold_shift_V": -1.164, "largest_force_left_eV_per_angstrom": 0.212, "dopants": {"Gd": {"effective_coordination_number": 5.7, "oxygen_bond_angstrom": 2.321, "share_of_its_oxygens_on_Si": 0.41, "share_of_its_oxygens_on_Hf": 0.59}, "V": {"effective_coordination_number": 3.95, "oxygen_bond_angstrom": 1.729, "share_of_its_oxygens_on_Si": 0.0, "share_of_its_oxygens_on_Hf": 0.62}}, "Si_O_Si_bridges": 43, "oxygens_on_one_Si": 10, "O_O_bonds": 0}, "structure_from_the_learned_potentials": {"cell_angstrom": [10.5, 10.5, 30.0], "elements": "O O O O O O O O O O Si O O Si O Si O Si Si Si O O Si O Si Si O O O O O O O O O Si Si Si Si O O O O Si Si Si Si O O O O O O Si O Si Si Si O Si Si O O O Si O O O O O O O Hf O O Hf O O O Hf Hf O Hf O Hf Hf Hf Hf O Hf O O Hf O O O Hf Hf Hf O O O O O O O O O O O O Hf Hf O Hf Hf O O O Hf O O Hf O O O O O Hf O O O O O O Hf O O Hf O O O O Hf O O O Gd Gd O O O Gd O O O O O V O Gd Gd O V Gd O", "tags": "0000001010011001100101110011100000010111111100110101001010111010101111111112112222111122112121221122222111122212112212111111212121221221221122221111111111111111111111", "positions_angstrom": [[5.554, 1.892, 6.474], [6.562, 4.452, 5.966], [10.26, 9.547, 7.911], [0.335, 1.472, 9.03], [4.855, 10.169, 7.838], [3.696, 0.195, 5.498], [7.866, 3.355, 14.577], [0.95, 10.071, 5.585], [10.139, 0.537, 13.31], [6.982, 8.707, 7.939], [5.445, 3.518, 6.768], [6.728, 6.883, 12.732], [4.108, 0.981, 12.194], [2.313, 3.588, 6.402], [0.058, 5.784, 8.177], [3.541, 7.208, 9.954], [3.177, 5.537, 13.533], [0.138, 5.9, 6.562], [1.889, 1.726, 8.634], [7.035, 8.432, 13.028], [4.656, 7.613, 8.744], [2.422, 6.04, 9.495], [1.224, 8.502, 11.002], [8.134, 3.763, 9.707], [2.177, 0.62, 5.958], [10.296, 10.442, 9.24], [5.64, 4.552, 12.792], [1.662, 1.838, 12.226], [9.622, 2.533, 11.526], [8.821, 9.131, 5.881], [3.919, 3.954, 6.31], [5.776, 3.847, 8.358], [0.394, 7.495, 6.213], [2.238, 0.575, 7.566], [6.264, 9.827, 5.698], [5.61, 0.47, 12.666], [7.304, 8.705, 6.326], [3.054, 2.025, 11.43], [0.77, 5.927, 9.628], [8.014, 9.038, 11.875], [8.694, 0.052, 9.755], [6.344, 5.533, 10.429], [2.622, 8.558, 10.165], [4.047, 4.294, 12.916], [7.601, 5.665, 6.408], [6.919, 4.729, 9.162], [7.513, 10.141, 10.762], [5.572, 9.3, 12.852], [7.612, 5.646, 8.031], [4.15, 6.952, 11.408], [9.173, 5.46, 5.962], [0.097, 3.094, 13.836], [2.057, 3.175, 7.949], [10.387, 9.056, 6.369], [0.526, 9.885, 10.558], [5.102, 0.3, 6.354], [6.759, 5.439, 12.008], [5.566, 8.991, 8.704], [0.085, 4.721, 10.512], [0.089, 1.916, 12.671], [9.179, 3.981, 10.934], [7.103, 7.134, 5.871], [8.288, 4.847, 12.025], [1.957, 2.213, 5.536], [9.404, 3.348, 15.0], [1.336, 4.87, 6.052], [6.123, 9.552, 10.112], [7.532, 8.626, 14.536], [3.56, 3.565, 11.525], [0.322, 7.286, 10.406], [2.886, 1.604, 9.897], [6.843, 0.848, 11.691], [6.314, 8.392, 16.222], [8.398, 1.912, 20.915], [8.429, 7.18, 20.693], [1.371, 7.257, 22.97], [10.419, 7.67, 15.908], [7.202, 10.416, 16.706], [8.371, 5.892, 24.446], [10.121, 4.592, 24.074], [4.874, 2.008, 22.973], [4.874, 5.889, 24.442], [10.029, 5.974, 20.288], [5.435, 3.896, 17.415], [3.568, 1.234, 14.773], [8.685, 9.921, 17.865], [6.619, 9.841, 24.072], [6.624, 4.596, 24.073], [9.696, 0.912, 18.83], [6.638, 7.636, 19.664], [6.62, 8.368, 22.68], [0.942, 4.445, 20.544], [1.37, 2.006, 22.974], [1.589, 7.051, 20.741], [1.37, 8.697, 24.495], [8.369, 0.639, 24.449], [3.175, 7.945, 19.722], [10.118, 2.726, 20.006], [10.119, 9.843, 24.073], [3.122, 3.118, 22.688], [10.121, 3.118, 22.686], [8.368, 8.698, 24.492], [4.875, 3.448, 24.499], [10.263, 10.121, 16.601], [9.486, 2.106, 16.048], [3.36, 5.977, 18.997], [0.004, 6.329, 18.228], [4.868, 0.639, 24.445], [10.121, 8.368, 22.683], [3.121, 8.369, 22.683], [2.218, 6.501, 16.111], [8.371, 7.256, 22.967], [2.802, 4.895, 20.541], [10.079, 4.752, 15.52], [4.87, 7.257, 22.968], [3.122, 4.592, 24.075], [1.272, 1.856, 20.894], [1.372, 5.888, 24.443], [5.252, 7.962, 18.107], [6.773, 0.967, 20.397], [8.936, 4.411, 19.89], [2.386, 1.183, 18.343], [0.546, 1.442, 17.272], [4.643, 1.504, 16.444], [8.372, 3.449, 24.499], [1.912, 8.363, 18.045], [10.118, 5.84, 22.487], [3.458, 3.252, 19.598], [8.371, 2.006, 22.974], [4.94, 1.629, 20.87], [1.37, 3.446, 24.502], [3.114, 0.59, 22.488], [0.421, 3.126, 18.248], [3.121, 5.841, 22.488], [10.117, 0.59, 22.489], [3.035, 1.16, 20.306], [4.871, 8.697, 24.496], [6.618, 0.591, 22.488], [3.529, 2.735, 17.595], [3.463, 9.806, 20.001], [1.368, 0.638, 24.447], [6.623, 5.84, 22.485], [6.624, 3.119, 22.685], [3.12, 9.844, 24.073], [6.798, 2.307, 18.856], [6.547, 5.616, 19.121], [4.646, 7.891, 15.321], [0.488, 9.498, 14.468], [8.721, 6.134, 16.624], [3.064, 4.355, 16.692], [4.928, 7.455, 20.766], [7.228, 9.708, 19.604], [1.804, 4.395, 15.011], [6.633, 6.431, 16.213], [2.047, 2.089, 15.898], [3.632, 3.154, 14.03], [2.619, 10.018, 14.508], [8.018, 4.103, 17.298], [6.848, 4.038, 18.464], [8.043, 8.001, 17.796], [4.486, 6.054, 16.988], [3.608, 7.826, 13.344], [5.67, 1.062, 14.168], [1.069, 7.231, 17.113], [6.859, 2.007, 15.954], [1.445, 8.369, 12.613]]}, "structure_after_r2SCAN": {"cell_angstrom": [10.5, 10.5, 30.0], "elements": "O O O O O O O O O O Si O O Si O Si O Si Si Si O O Si O Si Si O O O O O O O O O Si Si Si Si O O O O Si Si Si Si O O O O O O Si O Si Si Si O Si Si O O O Si O O O O O O O Hf O O Hf O O O Hf Hf O Hf O Hf Hf Hf Hf O Hf O O Hf O O O Hf Hf Hf O O O O O O O O O O O O Hf Hf O Hf Hf O O O Hf O O Hf O O O O O Hf O O O O O O Hf O O Hf O O O O Hf O O O Gd Gd O O O Gd O O O O O V O Gd Gd O V Gd O", "tags": "0000001010011001100101110011100000010111111100110101001010111010101111111112112222111122112121221122222111122212112212111111212121221221221122221111111111111111111111", "positions_angstrom": [[5.554, 1.892, 6.474], [6.562, 4.452, 5.966], [10.26, 9.547, 7.911], [0.335, 1.472, 9.03], [4.855, 10.169, 7.838], [3.696, 0.195, 5.498], [8.014, 3.327, 14.493], [0.95, 10.071, 5.585], [10.197, 0.603, 13.29], [6.982, 8.707, 7.939], [5.445, 3.518, 6.768], [6.781, 6.911, 12.725], [4.184, 0.992, 12.135], [2.313, 3.588, 6.402], [0.058, 5.784, 8.177], [3.545, 7.218, 9.936], [3.325, 5.555, 13.464], [0.138, 5.9, 6.562], [1.889, 1.726, 8.634], [7.121, 8.464, 12.986], [4.656, 7.613, 8.744], [2.442, 6.038, 9.477], [1.248, 8.503, 10.986], [8.143, 3.763, 9.695], [2.177, 0.62, 5.958], [10.296, 10.442, 9.24], [5.757, 4.542, 12.77], [1.731, 1.87, 12.18], [9.667, 2.542, 11.494], [8.821, 9.131, 5.881], [3.919, 3.954, 6.31], [5.776, 3.847, 8.358], [0.394, 7.495, 6.213], [2.238, 0.575, 7.566], [6.264, 9.827, 5.698], [5.678, 0.493, 12.628], [7.304, 8.705, 6.326], [3.126, 2.035, 11.392], [0.797, 5.92, 9.616], [8.072, 9.034, 11.793], [8.695, 0.074, 9.697], [6.38, 5.555, 10.426], [2.614, 8.565, 10.101], [4.162, 4.294, 12.853], [7.601, 5.665, 6.408], [6.919, 4.729, 9.162], [7.537, 10.152, 10.717], [5.662, 9.327, 12.814], [7.612, 5.646, 8.031], [4.171, 7.006, 11.385], [9.173, 5.46, 5.962], [0.209, 3.166, 13.768], [2.057, 3.175, 7.949], [10.387, 9.056, 6.369], [0.512, 9.874, 10.559], [5.102, 0.3, 6.354], [6.843, 5.47, 11.994], [5.566, 8.991, 8.704], [0.134, 4.693, 10.474], [0.162, 1.968, 12.635], [9.219, 3.981, 10.899], [7.103, 7.134, 5.871], [8.372, 4.893, 11.986], [1.957, 2.213, 5.536], [9.538, 3.412, 14.949], [1.336, 4.87, 6.052], [6.131, 9.568, 10.098], [7.686, 8.722, 14.46], [3.663, 3.57, 11.464], [0.352, 7.266, 10.419], [2.915, 1.598, 9.868], [6.906, 0.871, 11.649], [6.575, 8.486, 16.206], [8.661, 2.143, 20.819], [8.76, 7.341, 20.611], [1.691, 7.441, 22.87], [10.568, 7.769, 15.944], [7.438, 10.472, 16.674], [8.691, 6.075, 24.345], [10.441, 4.776, 23.974], [5.193, 2.192, 22.873], [5.193, 6.072, 24.342], [10.396, 6.147, 20.252], [5.544, 4.029, 17.357], [3.692, 1.286, 14.764], [8.913, 10.046, 17.874], [6.939, 10.024, 23.972], [6.944, 4.779, 23.972], [9.907, 1.078, 18.793], [6.968, 7.779, 19.618], [6.94, 8.552, 22.58], [1.274, 4.604, 20.504], [1.69, 2.19, 22.874], [1.934, 7.22, 20.649], [1.69, 8.881, 24.395], [8.689, 0.822, 24.349], [3.558, 8.121, 19.596], [10.426, 2.9, 19.943], [10.439, 10.026, 23.973], [3.442, 3.301, 22.588], [10.441, 3.302, 22.586], [8.688, 8.881, 24.392], [5.194, 3.632, 24.399], [10.475, 10.207, 16.623], [9.726, 2.206, 16.023], [3.661, 6.123, 18.91], [0.392, 6.465, 18.215], [5.188, 0.822, 24.344], [10.441, 8.551, 22.582], [3.441, 8.553, 22.582], [2.425, 6.683, 15.878], [8.69, 7.44, 22.867], [3.117, 5.065, 20.467], [10.175, 4.84, 15.451], [5.19, 7.44, 22.868], [3.442, 4.776, 23.975], [1.582, 2.013, 20.811], [1.692, 6.071, 24.343], [5.506, 8.092, 18.094], [7.06, 1.133, 20.339], [9.327, 4.615, 19.742], [2.599, 1.29, 18.301], [0.752, 1.531, 17.241], [4.766, 1.63, 16.412], [8.692, 3.633, 24.399], [2.286, 8.498, 17.909], [10.438, 6.023, 22.387], [3.707, 3.392, 19.513], [8.691, 2.189, 22.874], [5.242, 1.824, 20.802], [1.69, 3.63, 24.402], [3.433, 0.774, 22.388], [0.751, 3.245, 18.19], [3.441, 6.025, 22.388], [10.437, 0.774, 22.389], [3.344, 1.312, 20.23], [5.19, 8.88, 24.396], [6.938, 0.774, 22.388], [3.634, 2.885, 17.525], [3.866, 9.981, 19.875], [1.688, 0.821, 24.347], [6.943, 6.024, 22.385], [6.944, 3.303, 22.585], [3.439, 10.027, 23.973], [6.966, 2.383, 18.745], [6.915, 5.748, 18.987], [4.897, 8.01, 15.312], [0.574, 9.551, 14.432], [8.968, 6.153, 16.811], [3.19, 4.505, 16.61], [5.242, 7.588, 20.694], [7.493, 9.854, 19.587], [1.911, 4.488, 14.923], [6.906, 6.546, 16.202], [2.206, 2.189, 15.854], [3.74, 3.157, 13.96], [2.735, 10.079, 14.476], [8.129, 4.072, 17.158], [6.971, 4.119, 18.358], [8.28, 8.133, 17.825], [4.669, 6.2, 16.855], [3.699, 7.868, 13.368], [5.748, 1.087, 14.128], [1.355, 7.374, 17.03], [6.992, 2.051, 15.934], [1.52, 8.395, 12.586]]}, "run_times": ["melt and quench of 2 cells with the learned potential PET-MAD, 64 runs (166 atoms): 2,123 to 7,068 s each on 4 vCPUs (AMD EPYC, Intel Xeon).", "r²SCAN relaxation in VASP, 128 runs (166 atoms): 1,186 to 7,533 s each on 16 vCPUs (AMD EPYC, Intel Xeon).", "HSE06 single point in VASP, 4 runs (166 atoms): 1,596 to 2,105 s each on 16 vCPUs (AMD EPYC)."]}